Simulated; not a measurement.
{"formula": "ErCl3", "space_group": "C2/m", "property": "relaxed structure and ground state", "method": {"name": "LAK", "program": "VASP 6.6.1", "in_general": "The crystal is relaxed with density functional theory in VASP, a plane-wave PAW code, using LAK, a meta-GGA functional, with spin. DFT starts from a learned potential's guess (PET-MAD or PET-OMat) where that lies near the starting structure, and from the starting structure too where the guess goes far. A few collinear magnetic orders are tried wherever a moment survives, and the relaxation keeps the starting symmetry unless such an order lowers it. All this is at 0 K, for perfectly ordered crystals, without zero-point energy, spin–orbit coupling, a Hubbard U or long-range dispersion forces. VASP gives the energies, forces and stresses, and our own optimiser moves the atoms and the cell, with the stress corrected for the finite cutoff.", "caveats": ["Holding 4f in the core can leave false steps in formation energy against La and Lu, which keep it in the valence. We haven't measured them in LAK. A frozen 4f shell overstates the lanthanides' contraction. In our r²SCAN tests against measured cells, insulators' volumes were typically 2% too large with Pr or Nd and 1 to 2% too small with Dy to Tm, against 0.5% too large with Y, La or Lu.", "Our PAW files hold the 4f electrons of Er in the core, as those of a trivalent ion, so its 4f moments and levels are left out unless a method treats that shell by name."]}, "notes": ["Er is calculated as trivalent, with its 4f electrons held in the core, so their moment and levels are left out.", "Holding 4f in the core can leave false steps in formation energy against La and Lu, which keep it in the valence. We haven't measured them in LAK. A frozen 4f shell overstates the lanthanides' contraction. In our r²SCAN tests against measured cells, insulators' volumes were typically 2% too large with Pr or Nd and 1 to 2% too small with Dy to Tm, against 0.5% too large with Y, La or Lu."], "structure": {"cell": {"a": 6.853, "b": 11.816, "c": 6.326, "beta": 110.73}, "sites": [["Er", "4g", 0, 0.1664, 0], ["Cl", "4i", 0.2143, 0, 0.2527], ["Cl", "8j", 0.2398, 0.18, 0.7552]], "relaxed_in": "LAK", "starting_structure": "a measured one from the Crystallography Open Database", "before_relaxation": {"space_group": "C2/m", "cell": {"a": 6.804, "b": 11.746, "c": 6.319, "beta": 110.85}, "sites": [["Er", "4g", 0, 0.1662, 0], ["Cl", "4i", 0.2199, 0, 0.2475], ["Cl", "8j", 0.2411, 0.1776, 0.7537]]}}, "values": {"volume_Å3_per_atom": 29.94, "density_g_per_cm3": 3.79, "formation_energy_eV_per_atom": -2.689, "band_gap_eV": 5.41, "least_direct_gap_eV": 5.52, "magnetic_order_without_4f_moments": "none"}, "measured": ["Measured at an unlisted temperature: a = 6.804 Å, b = 11.746 Å, c = 6.319 Å and β = 110.85° (European Physical Journal B, 2000; COD 6000034). The relaxed volume is 1.5% larger. In the measured cell, the relaxed fractional coordinates put every atom within 0.06 Å of its measured place."], "notes_on_the_results": {"notes": ["Relaxed ErCl₃: space group C2/m, 8 atoms in the primitive cell, 29.94 Å³ per atom, 3.79 g/cm³", "Neighbours: Er has 6 Cl at 2.63 Å [ErCl₆ octahedron, angles 83 to 94°]. Cl1 has 2 Er at 2.63 Å (97° apart). Cl2 has 2 Er at 2.63 Å (97° apart). The shortest Er–Er distance is 3.93 Å.", "The strongest bonds, judged by their lengths, form layers, and the shortest contact between those is Cl–Cl at 3.67 Å.", "DFT ends in this structure both from the starting structure and from a learned potential's guess.", "Formation energy: −2.689 eV per atom, from hcp Er (space group P6_3/mmc, with weak ferromagnetic 5d moments in LAK) and Cl₂ molecules.", "Magnetism: no moments survive from a start with parallel spins. Er's 4f moment is left out, since its 4f electrons are held in the core.", "Band gap (LAK): 5.41 eV, indirect, from Γ to the zone-boundary point k = (0, 1, 0). The least direct gap is 5.52 eV, at the zone-boundary point k = (0, 1, 0). Here k is in the reciprocal axes of the conventional cell."]}, "run_times": {"this_calculation": ["VASP, LAK single point, 2 runs (8 atoms, 3×3×3 k-mesh, spin-polarised, light settings): 96 s to 1.9 min each on 4 vCPUs (Intel Xeon).", "The learned potential PET-OMat, finite-difference Hessian to precondition DFT's relaxation, 4 runs (8 atoms): 9 to 12 s each on 4 vCPUs (AMD EPYC), summing to 43 s.", "VASP, LAK relaxation, 2 runs (8 atoms): 3.5 min (96 k-points, 3 steps) and 5.8 min (3×3×3 k-mesh, 10 steps) on 16 vCPUs (AMD EPYC).", "VASP, LAK relaxation, 2 runs (8 atoms): 3.3 min (3×3×3 k-mesh, 3 steps) and 3.9 min (20 k-points, 4 steps) on 4 vCPUs (Intel Xeon).", "VASP, LAK single point with band energies (8 atoms, 36 k-points, bands at 107 k-points): 8.9 min on 4 vCPUs (Intel Xeon).", "Together these used 3.8 vCPU-hours."]}}